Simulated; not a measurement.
{"formula": "ErVO4", "space_group": "I4_1/amd", "property": "the elastic constants, and the bulk, shear and Young's moduli", "method": {"name": "small strains, starting from the crystal as relaxed in LAK", "program": "VASP 6.6.1", "run_in": "LAK", "as_run": ["VASP strained the relaxed crystal, in LAK."], "in_general": "The cell is strained slightly along each independent direction, its atoms are relaxed, and the elastic constants are read from the stresses, in the ground state's own method and magnetic order. The moduli are Hill's means for a dense polycrystal at 0 K. They say how a perfect crystal gives at first, and nothing of when it yields or breaks. Our DFT code, VASP or ABINIT gives the forces and stresses, and our own scripts fit the constants to them. Outside our DFT code they also relax the atoms, and they correct VASP's stress for its cutoff.", "caveats": ["Our PAW files hold the 4f electrons of Er in the core, as those of a trivalent ion, so its 4f moments and levels are left out unless a method treats that shell by name."]}, "notes": ["VASP strained the relaxed crystal, in LAK."], "caution": "Some of these results are doubtful; see the notes after them.", "structure": {"origin_choice": 2, "cell": {"a": 7.094, "c": 6.295}, "sites": [["Er", "4a", 0, 0.75, 0.125], ["V", "4b", 0, 0.25, 0.375], ["O", "16h", 0, 0.0647, 0.2004]], "relaxed_in": "LAK", "starting_structure": "a measured one from the Crystallography Open Database"}, "values": {"bulk_modulus_in_GPa": 150, "shear_modulus_in_GPa": 55, "Young's_modulus_in_GPa": 147}, "notes_on_the_results": {"notes": ["Elastic constants in GPa (atoms relaxed under strains of about 1%, x along a and y in the plane of a and b): C₁₁ = 266, C₁₂ = 60.4, C₁₃ = 97.0, C₃₃ = 323, C₄₄ = 49.1, C₆₆ = 21.3.", "A polycrystal, by Hill's mean: bulk modulus 150 GPa, shear modulus 55.2 GPa, Young's modulus 147 GPa, Poisson's ratio 0.34. The crystal is so anisotropic that the mean is only a rough guide, since Reuss's and Voigt's bounds put the shear modulus between 46.4 and 64.0 GPa."]}, "run_times": {"this_calculation": ["The learned potential PET-OMat, finite-difference Hessian to precondition DFT's relaxation, 4 runs (12 atoms): 10 s each on 4 vCPUs (AMD EPYC), summing to 40 s.", "VASP, LAK relaxation in a fixed cell for the elastic constants, 4 runs (12 atoms, 5×5×5 k-mesh): from 3.4 min (3 steps) to 8.0 min (4 steps) on 16 vCPUs, summing to 26 min.", "Together these used 6.9 vCPU-hours."]}}